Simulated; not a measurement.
{"formula": "Mg2Sn2AsP3", "space_group": "C2", "property": "surface energy and band edges", "of": {"face": "(0 0 1)", "terminations": ["half a plane of As, with Mg at 0.68 Å beneath it as cut", "half a plane of As, with Mg at 0.68 Å beneath it as cut"]}, "method": {"name": "r²SCAN+rVV10 on a slab, with HSE06 for the band edges that are marked so", "program": "dft", "known_error": "In our tests on ten faces, ionisation energies were on average 0.4 eV off in HSE06 and 0.8 in r²SCAN, and up to 1.1 and 1.7 too low (MgO), and seven faces' affinities 0.3 and 0.4 eV off on average, and up to 0.9 and 1.2; the surface energy is untested."}, "notes": ["The band edges are the crystal's own, and leave out the face's states in the gap, which either side may hold.", "The cut leaves half of one plane on each side, and a face that ends in a whole plane can have very different values.", "The cut breaks 5.2 Mg–P (2.54 Å), 2.6 Mg–As (2.60 Å) and 2.6 Sn–As (2.59 Å) bonds per nm², for the two new faces together.", "The slab's two sides end in the same planes, but their atoms may lie differently, so its energy and stress are their means, and any pair of numbers has one for each.", "The slab is bare and stoichiometric. A learned potential (PET-OMat) chose its cut and starting positions, from which r²SCAN+rVV10 relaxed it, with its middle held. A reconstruction may have been missed.", "The values leave out spin–orbit coupling.", "The remaining notes are on the crystal's structure and ground state.", "The gap in r²SCAN+rVV10 is typically 20 to 30% too narrow, by our tests."], "caution": "Some of these results are doubtful; see the notes after them.", "structure": {"cell": {"a": 12.981, "b": 5.911, "c": 5.949, "beta": 117.08}, "sites": [["Mg", "4c", 0.129, 0, 0.871], ["Sn", "4c", 0.1257, 0.4899, 0.3791], ["As", "2a", 0, 0.7481, 0], ["P", "2b", 0, 0.2456, 0.5], ["P", "4c", 0.2496, 0.2421, 0.2555]], "relaxed_in": "r²SCAN+rVV10", "starting_structure": "a calculated one from the Open Quantum Materials Database", "slab": {"atoms": 64, "thickness_A": 21.2, "surface_cell": {"a": 7.13, "b": 10.99, "gamma": 78.3}}}, "values": {"mean_surface_energy_J_per_m2": 0.91, "ionisation_energy_eV": [4.9, 4.86], "electron_affinity_eV": [3.33, 3.29], "ionisation_energy_hse06_eV": [5.09, 5.05], "electron_affinity_hse06_eV": [3.17, 3.14], "empty_surface_states_below_conduction_bottom_eV": 0.47, "mean_tensile_surface_stress_averaged_over_directions_N_per_m": 2.1, "outer_atoms_move_out_from_slab_middle_A": [{"As": -0.26}, {"As": -0.22}]}, "ground_state": {"method": "r²SCAN+rVV10", "program": "dft", "energy_above_hull_meV_per_atom": 2, "magnetic_order": "none"}, "notes_on_the_results": {"notes": ["Relaxing forms new As–P bonds of 2.40 Å.", "It moves As atoms by up to 1.2 Å, so the values are of a face that has rearranged, and may no longer end as it was cut.", "Another cut of this face gives 0.93 J/m²."]}, "run_times": {"this_property": ["The learned potential PET-OMat, first guess at the structure, which DFT may not use (8 atoms): 17 s on 4 vCPUs (AMD EPYC).", "The learned potential PET-OMat, screening and relaxations of candidate slabs, 3 runs (at most 128 atoms): from 57 s (1 face) to 4.1 min (15 faces) on 16 vCPUs, summing to 6.0 min.", "r²SCAN+rVV10 single point, 14 runs: from 6 s (8 atoms, 54 k-points) to 2.8 min (64 atoms, 6 k-points, cell with vacuum) on 4 vCPUs, summing to 13 min.", "r²SCAN+rVV10 single point, 4 runs: from 10 s (16 atoms, 90 k-points) to 92 s (32 atoms, 80 k-points, cell with vacuum) on 16 vCPUs, summing to 2.5 min.", "r²SCAN+rVV10 single point, 3 runs: from 4 s (8 atoms, 1,040 k-points) to 9 s (64 atoms, 40 k-points, cell with vacuum) on one H100 GPU, summing to 18 s.", "r²SCAN+rVV10 relaxation in a fixed cell, 2 runs (cell with vacuum, 5 steps): 84 s (24 atoms, 9 k-points) and 4.4 min (48 atoms, 6 k-points) on 4 vCPUs (Intel Xeon).", "r²SCAN+rVV10 relaxation in a fixed cell, 3 runs (cell with vacuum): from 16 s (24 atoms, 9 k-points, 5 steps) to 92 s (48 atoms, 6 k-points, 6 steps) on 16 vCPUs, summing to 2.5 min.", "r²SCAN+rVV10 single point with band energies (40 atoms, 9 k-points, bands at 20 k-points, cell with vacuum): 34 s on 16 vCPUs (AMD EPYC).", "r²SCAN+rVV10 single point with band energies (8 atoms, 32 k-points, bands at 1 k-point): 5 s on 4 vCPUs (Intel Xeon 6975P-C).", "HSE06 single point with band energies (8 atoms, 48 k-points, bands at 2 k-points): 37 s on 16 vCPUs (Intel Xeon).", "r²SCAN+rVV10 single point with band energies (8 atoms, 48 k-points, bands at 1 k-point): 6 s on 4 vCPUs (Intel Xeon 6975P-C).", "r²SCAN+rVV10 single point with band energies, 5 runs (cell with vacuum): from 71 s (40 atoms, 9 k-points, bands at 20 k-points) to 5.1 min (64 atoms, 15 k-points, bands at 18 k-points) on 16 vCPUs, summing to 13 min.", "r²SCAN+rVV10 single point, 4 runs: from 26 s (24 atoms, 4 k-points, cell with vacuum) to 75 s (40 atoms, 9 k-points, cell with vacuum) on 4 vCPUs (Intel Xeon), summing to 2.8 min.", "r²SCAN+rVV10 single point, 12 runs (cell with vacuum): from 8 s (48 atoms, 3 k-points) to 3.4 min (32 atoms, 100 k-points) on 16 vCPUs, summing to 9.5 min.", "r²SCAN+rVV10 single point (8 atoms, 1,200 k-points): 4 s on one H100 GPU.", "HSE06 single point, 6 runs (cell with vacuum): from 25 s (24 atoms, 4 k-points) to 4.2 min (48 atoms, 6 k-points) on 16 vCPUs, summing to 10 min.", "r²SCAN+rVV10 relaxation in a fixed cell, 7 runs (cell with vacuum): from 23 s (48 atoms, 6 k-points, 6 steps) to 3.3 min (64 atoms, 8 k-points, 7 steps) on 16 vCPUs, summing to 10 min.", "Together these used 16 vCPU-hours and 21 s of an H100.", "These runs were for 8 cuts of its faces together."]}}